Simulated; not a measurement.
{"material": "Ti₃SiC₂ on ZnO(10-10)", "family": "contacts to zinc oxide and gallium oxide", "design": {"semiconductor": "ZnO", "face": "(10-10)", "contact": "Ti3SiC2"}, "name": "Ti₃SiC₂ on ZnO(10-10)", "semiconductor": "ZnO", "semiconductor_face": "(10-10)", "contact": "Ti3SiC2", "contact_structure": "MAX phase", "contact_space_group": "P6_3/mmc", "spin": "none, so any magnetic order is left out", "terminating_element": null, "segregated_element": null, "method": "Periodic cells of alternating semiconductor and contact, each with two interfaces and its own orientation of the contact, which takes the strain. The learned potential PET-MAD chose each cell's endings and arrangement. Our DFT code then relaxed all but the semiconductor's middle in r²SCAN (PAW, 480 eV). A barrier joins r²SCAN's Fermi level to the bulk's HSE06 band edges through the electrostatic potential in that middle, with spin–orbit coupling in the valence edge. It and the interface energy are means of the cell's two interfaces. The interface energy is against the bulk semiconductor and the strained contact, whose strain energy is the learned potential's, at the chemical potentials given, which are in the middle of any range that is left free, and against the pure element for any added atoms. That with no reservoir has each cell at the potentials that favour it least, of those that the two crystals allow. A relaxation has settled once its forces are under 0.12 eV/Å and the next step promises under 0.03 eV, or once they are under 0.35 eV/Å and two steps have gained under 0.03 eV.", "check_against_measurements": {"summary": "This method failed its comparison with measurements on such contacts. Against published electron barriers of 28 contacts on ZnO and β-Ga₂O₃, it was 0.57 eV off (root mean square), and 0.28 eV too low on average. The difference between two contacts was 0.75 eV off, which is worse than the 0.25 eV of predicting none, as it makes barriers vary with the metal far more than measured ones do. Compounds and interface energies are unchecked. That comparison came before the search was made to favour stoichiometric faces, and a rerun of most of its cases was still worse than predicting none. The calculated gaps of ZnO and β-Ga₂O₃ are only 2.50 and 4.19 eV, against a measured 3.35 (as quoted in Allen's thesis, University of Canterbury, 2008) and 4.88 (as quoted by Mock et al., Physical Review B 96, 245205, 2017), so hole barriers are probably too low. So these values are this method's, and aren't known to be a real contact's.", "properties": {}}, "notes": ["every interface is clean and at 0 K; the search lets the outer 3 to 4 Å of each crystal mix, which for a reactive metal can take up most or all of the contact, as that may be only 11 Å thick", "the search is short and can miss the lowest arrangement, and the barriers have no image lowering or band bending", "the k-mesh is shifted to leave out the zone's centre, so states at a band's very edge aren't sampled; a negative barrier means that the Fermi level lies in the band, and its size is rough", "VASP supplied the band edges' small steps from the k-mesh to the true extrema, and the spin–orbit shift", "in choosing the cells, any more or less O than a stoichiometric face has was priced at whichever end of the semiconductor's range of chemical potentials favours it least"], "caution": "Some of these results are doubtful; see the notes after them.", "electron_barrier_eV": -0.02, "hole_barrier_eV": 2.52, "hse06_band_gap_eV": 2.5, "interface_energy_J_per_m2": -3.81, "interface_energy_with_no_reservoir_J_per_m2": -0.11, "values_are": "means over the cells", "cells_without_a_result": 0, "barrier_standard_error_eV": 0.38, "barrier_standard_error_is": "from the difference between a cell's two interfaces", "chemical_potentials_against_the_elements_eV": {"Zn": -1.64, "O": -1.64, "Ti": -0.65, "Si": -1.95, "C": -0.97}, "cells": [{"contact_face": "(0001)", "contact_strains_percent": [5.6, -1.6], "area_angstrom2": 33.8, "formula": "C16O32Si4Ti25Zn28", "electron_barrier_eV": -0.02, "hole_barrier_eV": 2.52, "interface_energy_J_per_m2": -3.81, "rough_electron_barriers_at_the_semiconductors_upper_and_lower_faces_from_the_field_in_its_middle_eV": [-0.4, 0.36], "k_mesh": [6, 6, 1], "largest_force_eV_per_angstrom": 0.09, "relaxation_settled": true, "thickest_mixed_layer_angstrom": 1.1, "contact_atoms": 45, "contact_atoms_over_3.6_angstrom_from_the_semiconductors": 23, "structure_from_the_learned_potential": {"lattice_angstrom": [[3.239, 5.226, 0.0], [-3.239, 5.226, 0.0], [-1.012, -3.273, 37.319]], "species": ["Ti", "Ti", "Ti", "Ti", "C", "C", "C", "C", "Ti", "Ti", "Ti", "Ti", "O", "O", "O", "Zn", "Zn", "Zn", "O", "O", "Zn", "O", "O", "Zn", "Zn", "O", "Zn", "O", "Zn", "O", "Zn", "O", "Zn", "O", "Zn", "O", "Zn", "O", "Zn", "O", "Zn", "O", "Zn", "O", "Zn", "O", "Zn", "O", "Zn", "O", "Zn", "O", "Zn", "O", "Zn", "O", "Zn", "Zn", "O", "O", "O", "O", "Zn", "Zn", "Zn", "Zn", "O", "Zn", "Ti", "O", "O", "O", "O", "Ti", "Ti", "Ti", "Ti", "C", "C", "C", "C", "Ti", "Ti", "Ti", "Ti", "C", "C", "C", "C", "Ti", "Ti", "Ti", "Ti", "Si", "Si", "Si", "Si", "Ti", "Ti", "Ti", "Ti", "C", "C", "C", "C"], "cartesian_positions_angstrom": [[1.62, 2.736, -13.093], [-0.021, 5.372, -13.076], [0.023, 0.146, -13.075], [-1.618, 2.758, -13.041], [1.621, 4.513, -11.846], [0.006, 7.11, -11.814], [-0.004, 1.885, -11.813], [-1.618, 4.5, -11.803], [1.622, 6.198, -10.662], [-0.125, 8.872, -10.652], [0.131, 3.648, -10.653], [-1.617, 6.229, -10.607], [1.619, 2.789, -9.656], [0.023, 5.382, -9.524], [-0.024, 0.158, -9.524], [-1.616, 2.9, -8.702], [0.004, 10.417, -7.499], [-0.007, 5.19, -7.499], [0.161, 8.45, -7.351], [-0.161, 3.222, -7.351], [-1.619, 7.872, -6.725], [1.618, 5.784, -6.564], [-1.62, 5.892, -6.632], [1.618, 7.716, -6.212], [1.619, 5.147, -4.634], [1.62, 3.186, -4.748], [-1.62, 5.324, -4.719], [-1.619, 3.347, -4.533], [0.0, 2.62, -3.74], [0.0, 0.64, -3.74], [0.0, 7.846, -3.74], [0.0, 5.866, -3.74], [0.0, 0.008, -1.87], [0.0, 8.479, -1.87], [0.0, 5.233, -1.87], [0.0, 3.253, -1.87], [1.619, 2.62, -0.935], [-1.619, 5.866, -0.935], [-1.619, 2.62, -0.935], [1.619, 5.866, -0.935], [-1.619, 5.233, 0.935], [-1.619, 3.253, 0.935], [1.619, 5.233, 0.935], [1.619, 3.253, 0.935], [0.0, 7.846, 1.87], [0.0, 5.866, 1.87], [0.0, 2.62, 1.87], [0.0, 0.64, 1.87], [0.0, 5.233, 3.74], [0.0, 3.253, 3.74], [0.0, 0.008, 3.74], [0.0, 8.479, 3.74], [-1.62, 2.62, 4.672], [1.63, 5.869, 4.674], [1.62, 2.635, 4.661], [-1.627, 5.879, 4.647], [-1.649, 5.216, 6.447], [1.66, 5.204, 6.504], [1.606, 3.23, 6.572], [-1.625, 3.238, 6.613], [0.019, 5.914, 7.264], [-0.0, 0.611, 7.533], [0.002, 2.602, 7.544], [-0.02, 7.88, 7.56], [-0.5, 5.597, 9.062], [-2.857, 4.755, 9.138], [0.223, 3.153, 9.454], [-1.039, 7.94, 10.011], [-0.874, 3.716, 10.824], [0.416, 4.623, 11.843], [-2.44, 4.631, 11.888], [-1.029, 2.162, 11.891], [-1.034, 7.425, 11.935], [2.265, 5.641, 13.063], [-1.033, 5.599, 13.086], [0.566, 8.212, 13.096], [0.668, 2.975, 13.133], [0.626, 6.449, 14.209], [0.602, 1.228, 14.23], [2.237, 3.874, 14.235], [-1.006, 3.853, 14.255], [0.612, 4.715, 15.48], [-1.015, 2.102, 15.482], [-2.628, 4.706, 15.484], [-1.003, 7.321, 15.486], [-1.006, 5.582, 16.787], [0.612, 2.969, 16.786], [0.612, 8.192, 16.788], [2.229, 5.581, 16.789], [-1.006, 3.83, 17.862], [0.612, 1.217, 17.857], [0.613, 6.442, 17.866], [2.231, 3.83, 17.863], [-2.631, 4.651, 19.868], [-1.002, 2.029, 19.867], [-1.022, 7.254, 19.867], [0.607, 4.637, 19.866], [-1.004, 3.831, 21.867], [0.609, 1.219, 21.875], [0.609, 6.438, 21.863], [2.222, 3.831, 21.867], [-1.008, 5.578, 22.952], [0.609, 2.968, 22.953], [0.609, 8.189, 22.943], [2.226, 5.577, 22.952]]}, "structure_relaxed_in_r2scan": {"lattice_angstrom": [[3.239, 5.226, 0.0], [-3.239, 5.226, 0.0], [-1.009, -3.281, 37.35]], "species": ["Ti", "Ti", "Ti", "Ti", "C", "C", "C", "C", "Ti", "Ti", "Ti", "Ti", "O", "O", "O", "Zn", "Zn", "Zn", "O", "O", "Zn", "O", "O", "Zn", "Zn", "O", "Zn", "O", "Zn", "O", "Zn", "O", "Zn", "O", "Zn", "O", "Zn", "O", "Zn", "O", "Zn", "O", "Zn", "O", "Zn", "O", "Zn", "O", "Zn", "O", "Zn", "O", "Zn", "O", "Zn", "O", "Zn", "Zn", "O", "O", "O", "O", "Zn", "Zn", "Zn", "Zn", "O", "Zn", "Ti", "O", "O", "O", "O", "Ti", "Ti", "Ti", "Ti", "C", "C", "C", "C", "Ti", "Ti", "Ti", "Ti", "C", "C", "C", "C", "Ti", "Ti", "Ti", "Ti", "Si", "Si", "Si", "Si", "Ti", "Ti", "Ti", "Ti", "C", "C", "C", "C"], "cartesian_positions_angstrom": [[1.621, 2.754, -13.099], [-0.014, 5.389, -13.078], [0.016, 0.162, -13.076], [-1.62, 2.769, -13.038], [1.62, 4.518, -11.844], [0.006, 7.116, -11.8], [-0.004, 1.89, -11.801], [-1.619, 4.503, -11.783], [1.62, 6.195, -10.665], [-0.128, 8.882, -10.67], [0.129, 3.656, -10.672], [-1.619, 6.255, -10.616], [1.62, 2.797, -9.656], [0.034, 5.394, -9.519], [-0.032, 0.168, -9.519], [-1.618, 2.897, -8.683], [0.004, 10.422, -7.531], [-0.004, 5.196, -7.531], [0.167, 8.461, -7.318], [-0.167, 3.235, -7.317], [-1.619, 7.879, -6.757], [1.62, 5.786, -6.56], [-1.619, 5.9, -6.637], [1.619, 7.717, -6.195], [1.62, 5.138, -4.654], [1.619, 3.182, -4.729], [-1.619, 5.327, -4.742], [-1.619, 3.355, -4.506], [0.0, 2.62, -3.74], [0.0, 0.64, -3.74], [0.0, 7.846, -3.74], [0.0, 5.866, -3.74], [0.0, 0.008, -1.87], [0.0, 8.479, -1.87], [0.0, 5.233, -1.87], [0.0, 3.253, -1.87], [1.619, 2.62, -0.935], [-1.619, 5.866, -0.935], [-1.619, 2.62, -0.935], [1.619, 5.866, -0.935], [-1.619, 5.233, 0.935], [-1.619, 3.253, 0.935], [1.619, 5.233, 0.935], [1.619, 3.253, 0.935], [0.0, 7.846, 1.87], [0.0, 5.866, 1.87], [0.0, 2.62, 1.87], [0.0, 0.64, 1.87], [0.0, 5.233, 3.74], [0.0, 3.253, 3.74], [0.0, 0.008, 3.74], [0.0, 8.479, 3.74], [-1.621, 2.616, 4.696], [1.631, 5.868, 4.66], [1.619, 2.626, 4.672], [-1.627, 5.873, 4.635], [-1.648, 5.209, 6.453], [1.671, 5.195, 6.512], [1.604, 3.225, 6.553], [-1.634, 3.228, 6.617], [0.019, 5.897, 7.235], [0.009, 0.61, 7.512], [0.005, 2.597, 7.556], [-0.036, 7.865, 7.57], [-0.469, 5.632, 9.06], [-2.848, 4.743, 9.139], [0.228, 3.224, 9.421], [-1.047, 7.89, 10.004], [-0.861, 3.734, 10.823], [0.435, 4.651, 11.875], [-2.417, 4.627, 11.88], [-1.029, 2.163, 11.888], [-1.031, 7.445, 11.937], [2.229, 5.642, 13.063], [-1.03, 5.593, 13.092], [0.557, 8.219, 13.097], [0.673, 2.982, 13.132], [0.627, 6.458, 14.197], [0.587, 1.231, 14.204], [2.233, 3.879, 14.212], [-1.009, 3.858, 14.238], [0.614, 4.727, 15.481], [-1.01, 2.12, 15.476], [-2.635, 4.721, 15.48], [-1.008, 7.333, 15.488], [-1.005, 5.593, 16.763], [0.607, 2.986, 16.757], [0.612, 8.209, 16.761], [2.226, 5.591, 16.753], [-1.011, 3.837, 17.846], [0.612, 1.228, 17.828], [0.608, 6.451, 17.835], [2.233, 3.84, 17.839], [-2.659, 4.715, 19.881], [-0.981, 1.991, 19.88], [-1.037, 7.274, 19.877], [0.641, 4.67, 19.878], [-1.006, 3.832, 21.898], [0.612, 1.218, 21.913], [0.61, 6.439, 21.911], [2.228, 3.832, 21.911], [-1.005, 5.584, 22.997], [0.608, 2.978, 23.002], [0.613, 8.197, 22.994], [2.226, 5.586, 23.005]]}}], "notes_on_the_results": {"notes": ["in cell 1 one or more of the contact's atoms have at least four O neighbours, as in their oxide, which the mixed layer's thickness can miss; the barrier is that of this reacted interface", "in cell 1 the two interfaces together hold much more O than the semiconductor's formula gives, as the search could add and remove atoms; a real contact with less O to draw on could have another barrier", "at electron barriers under 0.37 eV the Fermi level is inside r²SCAN's own conduction band, whose electrons may hold the barrier up", "a negative interface energy may mean that the two crystals gain by reacting, or may come from where a free chemical potential was put in its range. The barrier is that of the arrangements found, and another search could give a different one", "the search could add or remove atoms at the chemical potentials given, as if from a reservoir, and the interface energy includes what that gained; had the two crystals been their only source, with pure elements left over, the same cells would give −0.11 J/m², or less if those elements reacted in turn"]}, "run_times": ["structure search with the learned potential PET-MAD (105 atoms): 530 s on 16 vCPUs (AMD EPYC).", "r²SCAN relaxation in our DFT code (105 atoms): 108 s on 16 vCPUs (Intel Xeon).", "r²SCAN single point in our DFT code (105 atoms): 515 s on 16 vCPUs (Intel Xeon)."]}